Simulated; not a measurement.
{"formula": "Na3Li3Sc2F12", "space_group": "Ia-3d", "property": "band gap", "method": {"name": "HSE06, without phonons or spin–orbit coupling, but for the values that name the coupling", "program": "dft"}, "structure": {"cell": {"a": 12.483}, "sites": [["Na", "24c", 0.125, 0, 0.25], ["Li", "24d", 0.375, 0, 0.25], ["Sc", "16a", 0, 0, 0], ["F", "96h", 0.0304, 0.0525, 0.6496]], "relaxed_in": "r²SCAN", "starting_structure": "a measured one from the Crystallography Open Database"}, "values": {"band_gap_eV": 9.41, "gap_type": "indirect", "valence_top_at": "H", "conduction_bottom_at": "Γ", "least_direct_gap_eV": 9.52, "least_direct_gap_at": "Γ", "band_gap_with_spin_orbit_eV": 9.41}, "ground_state": {"method": "r²SCAN", "program": "dft", "energy_above_hull_meV_per_atom": 0, "band_gap_eV": 7.8, "magnetic_order": "none"}, "notes_on_the_results": {"notes": ["Spin–orbit coupling doesn't change the gap in r²SCAN on this structure, and so is taken not to change HSE06's."], "on_the_method": {"known_error": "In our tests on 19 halides to which it gave over 6 eV, HSE06 was 2 eV narrower than the measured gap on average."}}, "run_times": {"this_property": ["HSE06 single point with band energies (80 atoms, 2×2×2 k-mesh, bands at 2 k-points): 1.8 min on 32 vCPUs (Intel Xeon).", "r²SCAN+SOC single point with band energies (80 atoms, 3×3×3 k-mesh, with a search for the band edges over many further k-points): 41 s on 16 vCPUs (AMD EPYC).", "Together these used 69 vCPU-minutes.", "Of these, the runs added for a study of the band edges with spin–orbit coupling (methods run: r²SCAN+SOC) used 11 vCPU-minutes.", "A calculation may also rest on runs that weren't added for it."]}}